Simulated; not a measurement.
{"formula": "As2Te3", "space_group": "C2/m", "property": "band gap under pressure", "method": {"name": "r²SCAN+rVV10, from cells of slightly less and more volume with the shape and atoms relaxed, at 0 K", "program": "dft", "known_error": "In our tests of r²SCAN on nine mostly stiff crystals without moments, the gap's dE/d ln V was on average 1.0 eV from the measured one and its dE/dP 7 meV per GPa, though a soft crystal's error per GPa can be many times that."}, "notes": ["Its molecules, chains or layers are only weakly bound to one another, so the modulus, and any slope per GPa, is rough.", "The slopes leave out spin–orbit coupling, which can change them.", "The remaining notes are on the crystal's structure and ground state.", "Without spin–orbit coupling, a narrow gap in r²SCAN+rVV10 of a compound of Sb, Te, Hg or Tl can be too wide as well as too narrow.", "With spin–orbit coupling a gap in r²SCAN+rVV10 is usually too narrow, so it needn't be nearer the real one than the gap without."], "caution": "Some of these results are doubtful; see the notes after them.", "structure": {"cell": {"a": 14.626, "b": 4.022, "c": 9.992, "beta": 94.76}, "sites": [["As", "4i", 0.1181, 0, 0.4388], ["As", "4i", 0.2951, 0, 0.8587], ["Te", "4i", 0.1284, 0, 0.9681], ["Te", "4i", 0.2787, 0, 0.336], ["Te", "4i", 0.4649, 0, 0.7119]], "relaxed_in": "r²SCAN+rVV10", "starting_structure": "a measured one from the Crystallography Open Database"}, "values": {"gap_slope_with_pressure_meV_per_GPa": -13.0, "gap_slope_with_log_volume_eV": 0.31, "least_direct_gap_slope_with_log_volume_eV": 0.63, "hydrostatic_bulk_modulus_GPa": 23.7}, "measured": ["The measured bulk modulus is 24 ± 3 GPa (quoted by Cuenca-Gotor et al., arXiv:1907.11227, 2019).", "Crystals usually soften as they warm, so a modulus that is measured at room temperature tends to lie below the true one at 0 K.", "Measured: bulk modulus 24 GPa (powder, high-pressure X-ray diffraction)."], "ground_state": {"method": "r²SCAN+rVV10", "program": "dft", "energy_above_hull_meV_per_atom": 0, "band_gap_eV": 0.53, "band_gap_with_spin_orbit_eV": 0.39, "magnetic_order": "none"}, "notes_on_the_results": {"notes": ["With 2% less and more volume (steps of 0.02 in ln V), and the shape and atoms relaxed, the pressure changes by +0.52 and −0.43 GPa, which is a bulk modulus of 23.7 GPa. Each 1% of volume changes a by 0.51%, b by 0.08% and c by 0.39%, and the angles too.", "The r²SCAN+rVV10 gap changes by −8 meV when squeezed and by +4 meV when stretched, so dE/d ln V is 0.31 eV and dE/dP is −13.0 meV per GPa. The two sides differ, so that slope is rough.", "The least direct gap changes by −14 meV when squeezed and by +11 meV when stretched, so its dE/d ln V is 0.63 eV and its dE/dP is −26.4 meV per GPa.", "A slope of under 1 eV in the volume is within the method's error, so even its sign is unsure."]}, "run_times": {"this_property": ["r²SCAN+rVV10 relaxation in a fixed cell, 9 runs (10 atoms, 120 k-points): from 22 s (3 steps) to 95 s (6 steps) on 16 vCPUs, summing to 7.2 min.", "r²SCAN+rVV10 single point with band energies, 3 runs (10 atoms, 96 k-points): from 14 s (bands at 62 k-points) to 20 s (bands at 63 k-points) on 16 vCPUs, summing to 48 s.", "Together these used 2.1 vCPU-hours."]}}